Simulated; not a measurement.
{"formula": "AgCrHfS4", "space_group": "Imma", "property": "effective masses", "method": {"name": "r²SCAN without spin–orbit coupling or phonons, as the bare bands' conductivity masses, averaged over each edge's carriers at 300 K", "program": "The DFT code and BoltzTraP2 26.3.1", "known_error": "We have no test on magnets, whose masses depend strongly on the functional."}, "notes": ["A carrier's mass is the harmonic mean over directions.", "The distance to the next band is the least at one k-point, among the states within 0.1 eV of the edge.", "The moments are held in their order, which a real crystal may have lost at 300 K. Another order, even of nearly the same energy, can halve or double a heavy mass.", "The remaining notes are on the crystal's structure and ground state.", "r²SCAN can choose the wrong magnetic order, or give one to a crystal that really has none."], "caution": "The crystal's structure or ground state is in some doubt; see the notes after the results.", "values": {"electron_mass_mₑ": 0.59, "electron_masses_by_direction_mₑ": {"along b": 0.36, "along a": 0.62, "along c": 1.6}, "electron_density_of_states_mass_mₑ": 0.63, "effective_density_of_conduction_states_at_300_K_per_cm3": 1.3e+19, "distance_to_the_next_conduction_band_of_its_spin_eV": 0.02, "hole_mass_mₑ": 0.93, "hole_masses_by_direction_mₑ": {"along b": 0.85, "along c": 0.95, "along a": 1.0}, "hole_density_of_states_mass_mₑ": 1.3, "effective_density_of_valence_states_at_300_K_per_cm3": 3.7e+19, "distance_to_the_next_valence_band_of_its_spin_eV": 0.0}, "structure": {"cell": {"a": 7.366, "b": 7.474, "c": 10.364}, "sites": [["Ag", "4e", 0, 0.25, 0.6372], ["Cr", "4c", 0.25, 0.25, 0.25], ["Hf", "4a", 0, 0, 0], ["S", "8h", 0, 0.0351, 0.2439], ["S", "8i", 0.235, 0.25, 0.0131]], "relaxed_in": "r²SCAN", "starting_structure": "a calculated one from the Materials Project"}, "ground_state": {"method": "r²SCAN", "program": "dft", "energy_above_hull_meV_per_atom": 3, "magnetic_order": "antiferromagnetic"}, "notes_on_the_results": {"notes": ["The magnetic cell is twice as large as the crystal's primitive cell. That folds the bands, so the next band can be the same one, brought from another wavevector.", "The remaining notes are on the crystal's structure and ground state.", "The crystal's relaxation began in space group I2_12_12_1 with 14 atoms in the primitive cell, and ended within 0.03 Å of the higher symmetry of space group Imma.", "Learned potentials relaxed some other structures of this formula and put them higher, and DFT didn't calculate them, so one may still be lower.", "Without a U, the gap in r²SCAN of a compound with moments on an open d shell can be several times too narrow."]}, "run_times": {"this_property": ["r²SCAN single point with band energies, 8 runs (28 atoms, 64 k-points, spin-polarised): from 38 s (bands at 26 k-points) to 2.2 min (bands at 133 k-points) on 16 vCPUs (AMD EPYC), summing to 15 min.", "BoltzTraP2, band interpolation and Boltzmann transport (28 atoms, 16 bands, 641 irreducible k-points): 14 s on 4 vCPUs (AMD EPYC).", "Together these used 4.1 vCPU-hours."]}}